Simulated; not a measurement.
{"subject": "cubic SrTiO₃ with Sb on 12.5% of the Ti sites (2.1×10²¹ cm⁻³)", "series": ["Dopants on 12.5% of the Ti sites of cubic SrTiO₃ (2.1×10²¹ cm⁻³)", "Sb on Ti in cubic SrTiO₃"], "host": {"name": "cubic SrTiO₃", "space_group": "Pm-3m", "conventional_vectors_ang": {"a": [3.907, 0.0, 0.0], "b": [0.0, 3.907, 0.0], "c": [0.0, 0.0, 3.907]}, "about": "Its lattice was relaxed beforehand in our DFT code, with r²SCAN. It's kept cubic, as at room temperature, though its octahedra would turn at 0 K.", "conduction_edge_at": "Γ", "valence_edge_at": "R"}, "cell": {"about": "One neutral dopant in a periodic cell with the undoped lattice, so the dopants form an ordered array, all of them substitutional, with no pairs, clusters or compensating defects. It doesn't show whether so much can be dissolved, or how much of it would be active in a real sample. In particular, one neutral dopant can't form a negative DX centre by taking another's electron.", "formula": "Sr8Ti7O24Sb", "nearest_dopants_apart_ang": 7.8, "vectors_ang": [[7.813, 0.0, 0.0], [0.0, 7.813, 0.0], [0.0, 0.0, 7.813]]}, "structure": {"method": "r²SCAN in VASP 6.6.1 (our patched build), on a k-mesh of 4×4×4, shifted off Γ, with our own optimiser. PBEsol first relaxed 6 starts with no symmetry in a cell of 80 atoms: the dopant on its site, with its neighbours moved out or in, with a bond broken in either of two ways, and shaken. r²SCAN then relaxed the lowest few there, each with the symmetry that it nearly had, and the best once more with no symmetry and a bond stretched. The lowest, and up to three others that might be lower at this concentration, were then relaxed in this cell. A form with less symmetry is taken only if it's lower by about 0.03 eV. In r²SCAN, a dopant whose valence differs from the replaced atom's began with a moment, and unless one is given lost it, or was lower without it. A hybrid's own relaxation, which wasn't run, might trap a carrier that this leaves free.", "site": "Ti site, beside 6 O", "point_group": "m-3m", "keeps_the_site's_symmetry": true, "dopant's_move_ang": 0.0, "bonds_ang": ["O 1.948", "O 1.948", "O 1.948", "O 1.948", "O 1.948", "O 1.948"], "the_replaced_atom's_bonds_ang": ["O 1.953", "O 1.953", "O 1.953", "O 1.953", "O 1.953", "O 1.953"], "atoms_near_the_dopant_ang": ["Sb 0.000 0.000 0.000", "O -1.948 0.000 0.000", "O 0.000 -1.948 0.000", "O 0.000 0.000 -1.948", "O 0.000 0.000 1.948", "O 0.000 1.948 0.000", "O 1.948 0.000 0.000", "Sr -1.996 -1.996 -1.996", "Sr -1.996 -1.996 1.996", "Sr -1.996 1.996 -1.996", "Sr -1.996 1.996 1.996", "Sr 1.996 -1.996 -1.996", "Sr 1.996 -1.996 1.996", "Sr 1.996 1.996 -1.996", "Sr 1.996 1.996 1.996"], "notes": ["Some starts went lower by distorting the host throughout the cell, and those forms weren't taken."]}, "lattice_strain": {"method": "r²SCAN in VASP 6.6.1 (our patched build): the doped cell's stress, less the undoped cell's and corrected for the plane waves' cutoff and the forces left on its atoms, over the host's stiffness. This is the strain that would free the cell, to first order, averaged over the dopant's orientations. It includes the free carriers' own effect. The bands below are at the undoped lattice, and the gap's further change is the undoped host's under this strain, in r²SCAN.", "known_error": "Against measured lattices, for 17 dopants in Si, Ge, diamond, GaAs, GaSb and two oxides, the median error in the strain over the dopants' density was 0.25 Å³, or 9%, with every sign right, which passed our check. In those oxides, Nb's in SrTiO₃ was 1% too large, and Sn's in In₂O₃ 37% too small. It has no layered host.", "mean_linear_strain_percent": 0.395, "linear_strain_over_the_dopants'_density_ang3": 1.88, "gap's_further_change_eV": -0.027}, "bands": {"method": "Each method is a self-consistent run in VASP 6.6.1 (our patched build) on the structure above, with a Gaussian smearing of 0.08 eV and no spin–orbit coupling. Our own script unfolds its orbitals by projecting them on the host's Bloch states. A doped cell's band edge is where most of the weight of the host's edge state has gone, so the dopant's own states may lie in the gap beyond it. Where the dopant splits degenerate states, an edge or valley is the mean of those that fold onto one k-point of the cell. Changes are from the same cell with no dopant, and an edge's own shift is against the mean potential at the cores of the host's atoms beyond the dopant's neighbours. A share on an atom is that of the weight within all the atoms' spheres. Carriers count as free where over half of their orbital (or 35%, if that gives a whole number of them) lies on the host's few states nearest the edge, or nearly all on its nearest dozen, and the edge itself holds some. Two filled orbitals that share one such state evenly count as one. The plane waves reach 430 eV, with the PAW files O_GW, Sb_GW, Sr_sv and Ti_sv. The undoped host's Fermi surface for that many carriers comes from fine k-meshes of its primitive cell, in the same method, at 0 K, and gives the rigid bands' values. The unfolded band's shift and slope at 2 pairs of k-points then give the values with the dopant, and those with the same carriers in a uniform background in its place. Those points lie away from the array's Bragg planes, on HSE06's surface for the nearest of 0.5, 1, 2 or 3 carriers in the cell. An ordered array also slows an orbital just by mixing in the host's states that it folds nearby, as a random alloy wouldn't. So the slope is divided by that which the same mixture of up to 14 of the nearest would have in the rigid bands. The Fermi level and the edges keep the array's repulsion between those states, except among nearly level ones, whose mean is taken. The optical mass is ne²/ε₀ωp², with ωp unscreened, so a measured plasma edge lies lower by about √ε∞. It has no enhancement by phonons. None of these functionals has the carriers' dynamical screening, which narrows a real doped crystal's gap, and only the hybrid has part of their exchange. The array folds host states near the conduction edge onto each other, and the dopant's self-consistent potential mixes them. The scattering potential is the root-mean-square matrix element between those that first become nearly level, about 0.09 eV from the edge and 0.80 Å⁻¹ apart, times the cell's volume. Where a second band is nearly level at the same wavevector, the mean includes the element with it too, which may be zero by symmetry. In the Born approximation the rate of scattering between them goes as its square. It isn't a mobility, and says nothing of scattering between other states. It's left out where the dopant mixes them strongly with further levels.", "known_error": "The masses missed our check against measured plasma energies: for 10 pairs of host and dopant, HSE06's median error was 32%, and the meta-GGAs' 19 to 34%. In HSE06, Mo in In₂O₃ got no mass, and counts as a miss. P in Ge was within 1%, Sn in In₂O₃ about 10% too light, C in GaAs 45% too heavy, and Nb in SrTiO₃ 65% too light. Two labs' masses for Al in ZnO themselves differ by a factor of 1.8. The rise of the absorption edge, or of the Fermi level over the valence edge, missed our check: for 10 donors in oxides and GaN, HSE06's was always above the measured one, by a median of 0.24 eV, or 82%, and the meta-GGAs' by 0.23 to 0.29 eV. It had the right order in 39 of the 41 pairs of one lab's samples that differ by over 0.05 eV. The gap's narrowing by carriers missed our check: for Si in β-Ga₂O₃ and Zn in GaAs, HSE06 gave only about 12% of that inferred from measurements, and the meta-GGAs about 5%. In our tests on F in ZnO and Al in Si, a cutoff of 620 eV with finer grids moved the meta-GGAs' change of gap, Fermi level and mass by at most 1%. For Al in 54 atoms of Si, a finer k-mesh moved HSE06's by 3%, 1% and under 1%. The array's shape matters. For 147 dopants in two shapes of cell, scaled to one concentration, r²SCAN's change of gap differed by a median of 0.012 eV (28% of it), and for one in ten by over 0.04 eV, or more than its own size. Between two shapes of cell, for 120 donors and acceptors in r²SCAN, the dopant's effect on the Fermi level differed by a median of 0.006 eV (2% of its depth), and for one in ten by over 0.04 eV (9%). Its effect on the mass differed by under 4% of the mass for nine in ten.", "HSE06, a screened hybrid": {"k_mesh": "3×3×3, through Γ", "spin": "It was run without spin.", "outcome": "Each dopant gives 1 free electron to the host's conduction band, or 2.1×10²¹ cm⁻³.", "undoped_gap_eV": 3.307, "gap_change_eV": 0.319, "conduction_edge": {"shift_eV": 0.104, "weight_kept_percent": 69, "on_the_dopant_percent": 0.1, "split_between": [{"shift_eV": 0.104, "weight_percent": 69}, {"shift_eV": 0.606, "weight_percent": 23}]}, "valence_edge": {"shift_eV": -0.215, "weight_kept_percent": 99, "on_the_dopant_percent": 0.0, "split_between": [{"shift_eV": -0.375, "weight_percent": 31}, {"shift_eV": -0.144, "weight_percent": 69}]}, "free_electrons": {"with_the_dopant": {"fermi_level_above_the_conduction_edge_eV": 0.356, "fermi_level_above_the_valence_edge_eV": 3.982, "optical_mass_in_electron_masses": 0.781, "unscreened_plasma_energy_eV": 1.92}, "undoped_in_a_uniform_background": {"gap_change_eV": 0.125, "fermi_level_above_the_conduction_edge_eV": 0.262, "optical_mass_in_electron_masses": 0.713, "unscreened_plasma_energy_eV": 2.01}, "undoped_with_rigid_bands": {"fermi_level_above_the_conduction_edge_eV": 0.242, "optical_mass_in_electron_masses": 0.727, "unscreened_plasma_energy_eV": 1.99, "states_at_the_fermi_level_per_eV_cm3": 1.5e+22}}, "band_at_the_fermi_surface": {"slope_over_the_undoped_band's": 0.93, "at_each_pair_of_k_points": [0.79, 1.03], "with_only_the_seven_nearest_put_down_to_the_array": 0.87, "with_the_array's_own_slowing": 0.86, "weight_kept_percent": 90, "on_the_dopant_percent": 0.6, "mostly_in_its_shell": "d", "on_the_replaced_atom_when_undoped_percent": 12.0}, "scattering_potential_for_electrons_eV_ang3": 110.0, "notes": ["The dopant's effect on the Fermi level's depth is uncertain. Against the uniform background it's +0.09 eV by the sampled k-points, but +0.29 eV by the two cells' own k-meshes, of a depth of 0.36 eV."]}, "r²SCAN, a meta-GGA": {"k_mesh": "6×6×6, shifted off Γ", "spin": "It was run without spin.", "outcome": "Each dopant gives 1 free electron to the host's conduction band, or 2.1×10²¹ cm⁻³.", "undoped_gap_eV": 2.279, "gap_change_eV": 0.391, "conduction_edge": {"shift_eV": 0.19, "weight_kept_percent": 72, "on_the_dopant_percent": 0.1, "split_between": [{"shift_eV": 0.19, "weight_percent": 72}, {"shift_eV": 0.533, "weight_percent": 19}]}, "valence_edge": {"shift_eV": -0.201, "weight_kept_percent": 99, "on_the_dopant_percent": 0.0, "split_between": [{"shift_eV": -0.365, "weight_percent": 32}, {"shift_eV": -0.123, "weight_percent": 67}]}, "free_electrons": {"undoped_in_a_uniform_background": {"gap_change_eV": 0.177, "fermi_level_above_the_conduction_edge_eV": 0.227, "optical_mass_in_electron_masses": 0.789, "unscreened_plasma_energy_eV": 1.91}, "undoped_with_rigid_bands": {"fermi_level_above_the_conduction_edge_eV": 0.22, "optical_mass_in_electron_masses": 0.782, "unscreened_plasma_energy_eV": 1.92, "states_at_the_fermi_level_per_eV_cm3": 1.6e+22}, "rigid_bands'_change_with_spin_orbit_coupling": {"fermi_level's_depth_eV": 0.01, "optical_mass_percent": 0}}, "scattering_potential_for_electrons_eV_ang3": 71.0, "notes": ["We couldn't follow the unfolded band at the sampled k-points, where the dopant mixes strongly with it or another band crosses it, so it's given no Fermi level or mass."]}, "TASK, a meta-GGA made for band gaps": {"k_mesh": "6×6×6, shifted off Γ", "spin": "It was run without spin.", "outcome": "Each dopant gives 1 free electron to the host's conduction band, or 2.1×10²¹ cm⁻³.", "undoped_gap_eV": 2.708, "gap_change_eV": 0.421, "conduction_edge": {"shift_eV": 0.205, "weight_kept_percent": 70, "on_the_dopant_percent": 0.1, "split_between": [{"shift_eV": 0.205, "weight_percent": 70}, {"shift_eV": 0.535, "weight_percent": 22}]}, "valence_edge": {"shift_eV": -0.216, "weight_kept_percent": 99, "on_the_dopant_percent": 0.0, "split_between": [{"shift_eV": -0.384, "weight_percent": 34}, {"shift_eV": -0.129, "weight_percent": 65}]}, "free_electrons": {"undoped_in_a_uniform_background": {"gap_change_eV": 0.203, "fermi_level_above_the_conduction_edge_eV": 0.21, "optical_mass_in_electron_masses": 0.805, "unscreened_plasma_energy_eV": 1.89}, "undoped_with_rigid_bands": {"fermi_level_above_the_conduction_edge_eV": 0.203, "optical_mass_in_electron_masses": 0.801, "unscreened_plasma_energy_eV": 1.9, "states_at_the_fermi_level_per_eV_cm3": 1.7e+22}}, "scattering_potential_for_electrons_eV_ang3": 71.0, "notes": ["We couldn't follow the unfolded band at the sampled k-points, where the dopant mixes strongly with it or another band crosses it, so it's given no Fermi level or mass."]}, "LAK, a meta-GGA made for gaps and bonding": {"k_mesh": "6×6×6, shifted off Γ", "spin": "It was run without spin.", "outcome": "Each dopant gives 1 free electron to the host's conduction band, or 2.1×10²¹ cm⁻³.", "undoped_gap_eV": 2.488, "gap_change_eV": 0.394, "conduction_edge": {"shift_eV": 0.189, "weight_kept_percent": 73, "on_the_dopant_percent": 0.1, "split_between": [{"shift_eV": 0.189, "weight_percent": 73}, {"shift_eV": 0.522, "weight_percent": 19}]}, "valence_edge": {"shift_eV": -0.205, "weight_kept_percent": 99, "on_the_dopant_percent": 0.0, "split_between": [{"shift_eV": -0.373, "weight_percent": 32}, {"shift_eV": -0.125, "weight_percent": 67}]}, "free_electrons": {"undoped_in_a_uniform_background": {"gap_change_eV": 0.181, "fermi_level_above_the_conduction_edge_eV": 0.221, "optical_mass_in_electron_masses": 0.823, "unscreened_plasma_energy_eV": 1.87}, "undoped_with_rigid_bands": {"fermi_level_above_the_conduction_edge_eV": 0.214, "optical_mass_in_electron_masses": 0.817, "unscreened_plasma_energy_eV": 1.88, "states_at_the_fermi_level_per_eV_cm3": 1.7e+22}}, "scattering_potential_for_electrons_eV_ang3": 68.0, "notes": ["We couldn't follow the unfolded band at the sampled k-points, where the dopant mixes strongly with it or another band crosses it, so it's given no Fermi level or mass."]}, "agreement": "The methods agree on the number of free carriers. At the undoped lattice the gap widens in HSE06, r²SCAN, TASK and LAK."}, "run_times": ["PBEsol relaxation of a doped cell in VASP, 6 runs (80 atoms): 748 to 2,439 s each on 8 vCPUs (AMD EPYC, Intel Xeon).", "r²SCAN relaxation of a doped cell in VASP, 3 runs (80 atoms): 609 to 9,428 s each on 32 vCPUs (AMD EPYC).", "r²SCAN relaxation of a doped cell in VASP (40 atoms): 528 s on 8 vCPUs (AMD EPYC).", "r²SCAN bands of the doped cell in VASP (40 atoms): 317 s on 16 vCPUs (AMD EPYC).", "r²SCAN stress of the doped cell in VASP (40 atoms): 420 s on 8 vCPUs (AMD EPYC).", "r²SCAN stress of the undoped cell in VASP (40 atoms): 393 s on 16 vCPUs (AMD EPYC).", "r²SCAN bands of the undoped cell in VASP (40 atoms): 291 s on 16 vCPUs (AMD EPYC).", "r²SCAN bands of the undoped cell with carriers in a uniform background in VASP (40 atoms): 256 s on 16 vCPUs (AMD EPYC).", "TASK bands of the doped cell in VASP (40 atoms): 420 s on 16 vCPUs (AMD EPYC).", "TASK bands of the undoped cell in VASP (40 atoms): 344 s on 16 vCPUs (AMD EPYC).", "TASK bands of the undoped cell with carriers in a uniform background in VASP (40 atoms): 727 s on 16 vCPUs (AMD EPYC).", "LAK bands of the doped cell in VASP (40 atoms): 397 s on 16 vCPUs (AMD EPYC).", "LAK bands of the undoped cell in VASP (40 atoms): 421 s on 16 vCPUs (AMD EPYC).", "LAK bands of the undoped cell with carriers in a uniform background in VASP (40 atoms): 198 s on 16 vCPUs (AMD EPYC).", "HSE06 bands of the doped cell in VASP (40 atoms): 3,481 s on 32 vCPUs (AMD EPYC).", "HSE06 bands of the undoped cell in VASP (40 atoms): 2,588 s on 32 vCPUs (AMD EPYC).", "HSE06 bands of the undoped cell with carriers in a uniform background in VASP (40 atoms): 2,263 s on 32 vCPUs (Intel Xeon)."]}